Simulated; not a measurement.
{"formula": "Y3Cu8Zn", "space_group": "R3m", "property": "orbital make-up of the electronic states", "method": {"name": "r²SCAN, with Löwdin's projections of the states", "program": "our DFT code", "known_error": "In our tests on 61 crystals, our DFT code and VASP agreed within 0.05 eV on a centre and 1 point on a share nine times in ten, but another choice of orbitals often changes a share by 10 to 60% of itself, and typically moves a centre by 0.1 eV, or by 0.3 for an early metal's d and 0.7 for a metal's p."}, "notes": ["Our DFT code projects the states on free atoms' orbitals, made orthogonal by Löwdin's method, and our own script averages over energy, so counts and shares are approximate.", "A shell's centre is the mean energy of the middle 80% of its filled states, over all its element's atoms, and its marks are the means around their 10% and 90% points. Its count includes its share of the bonds, so a formally empty shell has one too.", "In our tests against measurement (in arXiv:1505.05245 and arXiv:2007.11150), r²SCAN put the d states of Zn and Cd 1.6 to 3.2 eV too high.", "Energies are from the Fermi level, and states are counted down to −12 eV, or −17 for Y 4d and Zn 3d. A shell may have gaps between its marks, so its centre is a mean and needn't be a level. Weight in a distant band can pull a mark far out, and the centre too.", "Densities of states are of both spins, and are converged to about 5%, except beside narrow peaks and in dips. Those at the Fermi level are averaged over about 0.1 eV, so beside a steep edge they take in its tail.", "The rest of the states lies in shells that aren't named, such as most elements' outer s, or in no orbital, as between the atoms. Most metals' empty p shells aren't projected on, so their neighbours' counts and shares take in part of that weight.", "The d shell of Y is wide enough to take in part of the neighbours' states, so its weight in the filled states and at the Fermi level can be too high."], "structure": {"cell": {"a": 5.097, "c": 25.203}, "sites": [["Y", "3a", 0, 0, 0], ["Y", "3a", 0, 0, 0.1276], ["Y", "3a", 0, 0, 0.5171], ["Cu", "3a", 0, 0, 0.3185], ["Cu", "3a", 0, 0, 0.8209], ["Cu", "9b", 0.1673, 0.8327, 0.4014], ["Cu", "9b", 0.1704, 0.8296, 0.9039], ["Zn", "3a", 0, 0, 0.6386]], "relaxed_in": "r²SCAN", "starting_structure": "a calculated one from the Alexandria database"}, "values": {"filled_shells": {"Y 4d": {"electrons_per_atom": 2.5, "centre_eV": -2.45, "lower_mark_eV": -5.2, "upper_mark_eV": -0.2}, "Cu 3d": {"electrons_per_atom": 9.7, "centre_eV": -3.24, "lower_mark_eV": -4.2, "upper_mark_eV": -2.3}, "Zn 3d": {"electrons_per_atom": 10.0, "centre_eV": -7.4, "lower_mark_eV": -7.5, "upper_mark_eV": -7.3}}, "states_at_the_fermi_level_per_eV_per_atom": 0.62, "mean_states_per_eV_per_atom_in_ranges_from_the_fermi_level": {"−1.5 to 0 eV": 0.46, "−0.3 to 0 eV": 0.59, "0 to 0.3 eV": 0.48, "0 to 1.5 eV": 0.54}, "shares_at_the_fermi_level_percent": {"Y 4d": 47, "Cu 3d": 18, "the rest": 35}, "states_at_the_fermi_level_per_eV_per_atom_of_its_element": {"Y 4d": 1.16, "Cu 3d": 0.17, "Zn 3d": 0.008}}, "ground_state": {"method": "r²SCAN", "program": "our DFT code", "energy_above_hull_meV_per_atom": 72, "magnetic_order": "none"}, "repeats": [{"of": "the analysis of the shells", "report": ["Our own script projected VASP's r²SCAN states of our DFT code's structure on free atoms' orbitals, made orthogonal by Löwdin's method, so counts and shares are approximate.", "Filled states per atom, of the shells that this analysis covers, with their centre, and in brackets their mean energies around the 10% and the 90% mark: Y 4d, 2.5 electrons at −2.45 eV (−5.20 to −0.24); Cu 3d, 9.7 electrons at −3.25 eV (−4.22 to −2.28); Zn 3d, 10.0 electrons at −7.40 eV (−7.46 to −7.32).", "Energies are from the Fermi level, and states are counted down to −12 eV, or −17 for Y 4d and Zn 3d. A shell may have gaps between its marks, and a little weight in a distant band can pull either one far out. The d shell of Y is wide enough to take in part of its neighbours' states, so its count can be too high."]}, {"of": "the analysis of the Fermi level", "report": ["Our own script projected VASP's r²SCAN states of our DFT code's structure on free atoms' orbitals, made orthogonal by Löwdin's method, so counts and shares are approximate.", "States at the Fermi level, per eV and per atom of each element: Y 4d 1.174, Cu 3d 0.165 and Zn 3d 0.007. So the states there are 47% Y 4d, 18% Cu 3d and 35% in other orbitals. The d shell of Y is wide enough to take in part of its neighbours' states, so its share can be too high.", "All the states, of both spins, per eV and atom: 0.620 at the Fermi level. Below it they average 0.595 over 0.3 eV and 0.455 over 1.5 eV, and above it 0.481 and 0.538.", "Within 1.5 eV of the Fermi level, and averaged over about 0.1 eV, that density is highest (0.69) at +1.20 eV. It is lowest (0.29) at −1.30 eV."]}], "notes_on_the_results": {"notes": ["Within 1.5 eV of the Fermi level the density of states, per eV and atom and averaged over about 0.1 eV, is highest (0.69) at +1.20 eV. Within 1.5 eV of the Fermi level it is lowest (0.29) at −1.30 eV."]}, "run_times": {"this_property": ["Our DFT code, r²SCAN single point with density of states (12 atoms, 8×8×8 k-mesh, 15×15×15 k-mesh for the density of states): 53 s on 16 vCPUs (AMD EPYC)."]}}